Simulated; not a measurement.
{"formula": "Ge3SeS2", "space_group": "P2_1/m", "property": "self-trapping of a carrier as a small polaron", "of": {"carrier": "electron"}, "method": {"name": "r²SCAN+rVV10 supercell at one k-point, searched from several distortions in PBEsol, with the carrier's self-interaction avoided by taking its energy from an orbital of the distorted, neutral cell and its forces from a run with a twentieth of it", "program": "VASP 6.6.1, with our DFT code for the permittivities", "known_error": "In 34 cases in oxides and halides, of which only three were free holes, it agreed with measurement on whether a carrier traps itself."}, "notes": ["A starting distortion around a single atom was calculated for Ge, and for no other element.", "Only a few of the crystal's bonds and sites were distorted, so a trap elsewhere isn't ruled out."], "caution": "The crystal's structure or ground state is in some doubt; see the notes after the results.", "values": {"trapping_energy_eV": 0.0}, "structure": {"cell": {"a": 5.785, "b": 3.664, "c": 12.435, "beta": 98.87}, "sites": [["Ge", "2e", 0.1215, 0.25, 0.1519], ["Ge", "2e", 0.255, 0.25, 0.4931], ["Ge", "2e", 0.3393, 0.25, 0.8312], ["Se", "2e", 0.5227, 0.25, 0.2841], ["S", "2e", 0.7333, 0.25, 0.9491], ["S", "2e", 0.9478, 0.25, 0.6117]], "relaxed_in": "r²SCAN+rVV10", "starting_structure": "a calculated one from the Alexandria database"}, "ground_state": {"method": "r²SCAN+rVV10", "program": "our DFT code", "energy_above_hull_meV_per_atom": 64, "magnetic_order": "none"}, "notes_on_the_results": {"notes": ["The supercell has 72 atoms, and its images lie 11.6 Å apart. In that cell, at one mean-value k-point, away from Γ, VASP relaxed five starting distortions with PBEsol, in which none bound the electron, and then the likeliest of them with r²SCAN+rVV10. In r²SCAN+rVV10, at that k-point, the undistorted cell's lowest empty orbital is 73% on Ge, 17% on S and 11% on Se, counting only what lies within spheres about the atoms, which would miss much of it if it is s-like.", "No self-trapped electron was found. From the likeliest starting structure it spread too far to count as localised in both functionals, even when the forces that it exerts on the atoms were artificially increased. So the trapping energy is given as 0. A large polaron, wider than the cell, isn't ruled out.", "The remaining notes are on the crystal's structure and ground state.", "At its size, the gap in r²SCAN+rVV10 is typically 20 to 40% too narrow, by our tests, and can be under half the real one."]}, "run_times": {"this_property": ["Our DFT code, r²SCAN single point, 2 runs (12 atoms): 9 s (40 k-points) and 20 s (144 k-points) on 4 vCPUs (AMD EPYC).", "Our DFT code, r²SCAN single point with band energies (12 atoms, 100 k-points, bands at 148 k-points): 15 s on 16 vCPUs (AMD EPYC).", "Our DFT code, r²SCAN single point with band energies, 2 runs (12 atoms, 100 k-points): 17 s (bands at 22 k-points) and 17 s (bands at 30 k-points) on 4 vCPUs (AMD EPYC).", "Our DFT code, r²SCAN DFPT Γ-point phonons, permittivity and Born charges with their ground state (12 atoms, 100 k-points, further k-points of its own for the field's response): 1.7 min on 16 vCPUs (AMD EPYC)."]}}